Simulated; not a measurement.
{"formula": "Mg3Se2S", "space_group": "Cc", "property": "Seebeck coefficient against doping and temperature", "of": {"carriers": "electrons"}, "method": {"name": "Boltzmann equation at a constant relaxation time, on HSE06's bands with spin–orbit coupling, as our own script fitted them to its levels and r²SCAN's", "program": "The DFT code and BoltzTraP2 26.3.1"}, "notes": ["BoltzTraP2 interpolated the bands from 190 k-points that symmetry leaves distinct, and misses further points near the edges by about 1 meV.", "Each mass is that of one parabolic band with as many electrons and the same conductivity or Seebeck coefficient.", "The values without an axis are for grains of all orientations side by side. In so low a symmetry the axes are the conductivity's principal ones, which are found anew at each doping and temperature.", "While one sign of carrier conducts, the coefficient depends on how the relaxation time changes with energy, and not on its length. The second set of values has scattering in proportion to the density of states, which in doped crystals missed measurements by more, nearly always falling short, and sometimes had the wrong sign.", "Doping only moves the Fermi level in the static crystal's bands, which is crude at 10²¹ per cm³. Phonon drag and polarons are left out, and whether the crystal can be so doped or so heated isn't calculated.", "The remaining notes are on the crystal's structure and ground state.", "The gap in r²SCAN+rVV10 is typically 20 to 30% too narrow, by our tests."], "caution": "Some of these results are doubtful; see the notes after them.", "values": {"net_doping_per_cm3": [1e+18, 1e+19, 1e+20, 1e+21], "seebeck_coefficient_microvolt_per_K": {"300 K": [-304, -128, -33, null], "600 K": [-394, -204, -73, null], "900 K": [-453, -261, -118, null]}, "seebeck_coefficient_with_scattering_by_density_of_states_microvolt_per_K": {"300 K": [-255, -93, -15, null], "600 K": [-343, -158, -25, null], "900 K": [-393, -201, -42, null]}, "seebeck_coefficient_by_axis_microvolt_per_K": {"best conducting": {"300 K": [-304, -128, -33, null], "600 K": [-393, -205, -78, null], "900 K": [-456, -264, -126, null]}, "second": {"300 K": [-304, -129, -33, null], "600 K": [-394, -204, -71, null], "900 K": [-452, -259, -114, null]}, "third": {"300 K": [-304, -129, -34, null], "600 K": [-394, -204, -70, null], "900 K": [-452, -260, -114, null]}}, "conductivity_over_relaxation_time_1e18_per_ohm_m_s": {"300 K": [0.12, 1.2, 10, null], "600 K": [0.12, 1.2, 10, null], "900 K": [0.11, 1.1, 10, null]}, "conductivity_over_relaxation_time_by_axis_1e18_per_ohm_m_s": {"best conducting": {"300 K": [0.12, 1.2, 10, null], "600 K": [0.12, 1.2, 10, null], "900 K": [0.11, 1.1, 10, null]}, "second": {"300 K": [0.12, 1.2, 10, null], "600 K": [0.12, 1.2, 10, null], "900 K": [0.11, 1.1, 9.8, null]}, "third": {"300 K": [0.12, 1.2, 10, null], "600 K": [0.12, 1.1, 10, null], "900 K": [0.11, 1.1, 9.8, null]}}, "fermi_level_above_the_conduction_band_bottom_eV": {"300 K": [-0.02, 0.06, 0.32, null], "600 K": [-0.1, 0.03, 0.31, null], "900 K": [-0.21, -0.02, 0.28, null]}, "conductivity_mass_in_electron_masses": {"300 K": [0.23, 0.24, 0.27, null], "600 K": [0.24, 0.24, 0.28, null], "900 K": [0.25, 0.25, 0.28, null]}, "seebeck_mass_in_electron_masses": {"300 K": [0.23, 0.23, 0.24, null], "600 K": [0.23, 0.23, 0.27, null], "900 K": [0.24, 0.25, 0.32, null]}, "highest_power_factor_over_relaxation_time_1e10_W_per_m_K2_s": {"300 K": 3.2, "600 K": 13, "900 K": 27}, "doping_at_that_power_factor_per_cm3": {"300 K": 2e+20, "600 K": 3e+20, "900 K": 3e+20}, "seebeck_coefficient_at_that_power_factor_microvolt_per_K": {"300 K": -38, "600 K": -72, "900 K": -100}, "with_a_coefficient_of_at_least_100_microvolt_per_K": {"highest_power_factor_over_relaxation_time_1e10_W_per_m_K2_s": {"300 K": 2.0, "600 K": 5.5}, "doping_at_that_power_factor_per_cm3": {"300 K": 1e+19, "600 K": 3e+19}, "seebeck_coefficient_at_that_power_factor_microvolt_per_K": {"300 K": -131, "600 K": -131}}, "gap_of_these_bands_eV": 3.75}, "structure": {"cell": {"a": 7.143, "b": 12.379, "c": 7.138, "beta": 109.4}, "sites": [["Mg", "4a", 0, 0.0774, 0], ["Mg", "4a", 0.0032, 0.2436, 0.5133], ["Mg", "4a", 0.0176, 0.4162, 0.0138], ["Se", "4a", 0.3811, 0.0839, 0.1337], ["Se", "4a", 0.3824, 0.2525, 0.6336], ["S", "4a", 0.3818, 0.4186, 0.1342]], "relaxed_in": "r²SCAN+rVV10", "starting_structure": "a calculated one from the Alexandria database"}, "ground_state": {"method": "r²SCAN+rVV10", "program": "dft", "energy_above_hull_meV_per_atom": 39, "magnetic_order": "none"}, "notes_on_the_results": {"notes": ["The bands are r²SCAN's, corrected by a fit to HSE06's own levels at 38 k-points. Near the edges the fit misses a point that is left out of it by about 1 meV, on average.", "The bands have a gap of 3.75 eV, against a gap of 3.45 eV in r²SCAN with spin–orbit coupling.", "Within 0.3 eV of their bottom, the conduction bands have minima at Γ (one valley).", "A null Seebeck coefficient at one doping is where the Fermi level would lie over 0.5 eV beyond the gap, which wasn't calculated.", "The highest power factor is sought among the dopings of 10¹⁷ to 10²¹ per cm³ that give the coefficient the carriers' own sign, and leave the Fermi level within 0.5 eV of the gap. At 300, 600 and 900 K it is still rising at one of those limits. At 300 and 600 K its coefficient is under 100 μV/K in size, so the carriers' own conduction of heat would leave a poor thermoelectric."], "on_the_method": {"known_error": "In our only tests with gaps over 1 eV in r²SCAN, on three oxides and TiCoSb, whose gaps reach 2.2 eV, it fell short of all 14 measured coefficients, typically by a third."}}, "run_times": {"this_property": ["r²SCAN single point (12 atoms, 36 k-points): 11 s on 4 vCPUs (Intel Xeon Platinum 8488C).", "r²SCAN single point (12 atoms, 135 k-points): 3 s on one H100 GPU.", "r²SCAN single point with band energies, 2 runs (12 atoms, 36 k-points): 11 s (bands at 13 k-points) and 34 s (bands at 78 k-points) on 4 vCPUs.", "r²SCAN+SOC single point with band energies, 6 runs (12 atoms, 36 k-points): from 19 s (bands at 8 k-points) to 50 s (bands at 68 k-points) on 16 vCPUs (AMD EPYC), summing to 3.4 min.", "Gaussian-process model of a hybrid's correction to the bands, 3 runs: 1 to 2 s each on 4 vCPUs (Intel Xeon), summing to 5 s.", "HSE06+SOC single point with band energies, 2 runs (12 atoms, 18 k-points, light settings): 5.0 min (bands at 12 k-points) and 6.6 min (bands at 18 k-points) on 16 vCPUs (AMD EPYC).", "BoltzTraP2, band interpolation and Boltzmann transport (12 atoms, 20 bands, 190 irreducible k-points): 7 s on 4 vCPUs (Intel Xeon).", "BoltzTraP2, band interpolation and search for valleys (12 atoms, 20 bands, 190 irreducible k-points): 3 s on 4 vCPUs (Intel Xeon).", "Together these used 4.1 vCPU-hours and 3 s of an H100."]}}